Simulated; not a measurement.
{"formula": "Sr2TcO4", "space_group": "I4/mmm", "property": "refractive index and optical absorption", "method": {"name": "r²SCAN by independent particles, moved to HSE06's gap, without excitons, local fields, phonons or spin–orbit coupling", "program": "dft", "known_error": "We have no test on magnets, and in our tests on 54 other crystals with direct gaps over 1.2 eV, it missed the refractive index measured below the gap by 3% on average."}, "notes": ["In a magnet one shift for all transitions is crude, and those within an ion's own shell, which colour many such crystals, are missing.", "The onsets share the error of HSE06's gap. In our one test on a magnet of a 4d or 5d metal HSE06's gap was about 2 eV wider than the measured one, and in 44 magnetic insulators of 3d metals it missed by 0.7 eV on average.", "The remaining notes are on the crystal's structure and ground state.", "r²SCAN can choose the wrong magnetic order, or give one to a crystal that really has none."], "caution": "Some of these results are doubtful; see the notes after them.", "structure": {"cell": {"a": 3.925, "c": 12.677}, "sites": [["Sr", "4e", 0, 0, 0.3538], ["Tc", "2a", 0, 0, 0], ["O", "4c", 0, 0.5, 0], ["O", "4e", 0, 0, 0.1619]], "relaxed_in": "r²SCAN", "starting_structure": "a calculated one from the Materials Project"}, "values": {"refractive_index_at_long_wavelengths": 2.22, "electronic_permittivity": 4.94, "refractive_index_at_589_nm": 2.36, "refractive_index_at_589_nm_by_polarisation": {"across c": 2.46, "along c": 2.15}, "birefringence_at_long_wavelengths": 0.192, "birefringence_at_589_nm": 0.307, "abbe_number": 9.8, "onset_of_direct_absorption_at_1_per_μm_eV": 3.37, "onset_above_band_gap_eV": 0.57, "onset_of_direct_absorption_at_10_per_μm_eV": 3.45, "direct_absorption_at_589_nm_per_μm": 0, "efficiency_of_an_ideal_solar_cell_0.5_μm_thick_by_direct_absorption_percent": 1.6}, "ground_state": {"method": "r²SCAN", "program": "dft", "energy_above_hull_meV_per_atom": 0, "magnetic_order": "antiferromagnetic"}, "notes_on_the_results": {"notes": ["Every transition is moved up by 1.35 eV, which makes the least direct gap 3.26 eV, as in HSE06. The band gap in HSE06 is 2.81 eV, and without phonons nothing is absorbed between the two.", "The transition across r²SCAN's least direct gap is forbidden or nearly so: its Kane energy 2|p|²/m is under 0.01 eV. No transition at that point up to 3.0 eV higher has a mean Kane energy of 1 eV.", "Some polarisation reaches 1 per μm at 3.34 eV, and at 3.46 eV all of them do, a spread of 0.12 eV. By axis, it is first reached at 3.36 eV across c and 3.46 eV along c.", "Up to 10 eV, the mean ε₂, smoothed, has peaks of 12 at 3.6 eV, 4.1 at 5.9 eV, 4.1 at 6.8 eV and 6.7 at 8.6 eV.", "Sunlight (AM1.5G) offers 3.0 mA/cm² above the band gap of 2.81 eV, of which a film 500 nm thick on a mirror, with no reflection at its front, absorbs 0.7 by direct transitions. With only the radiative loss of a perfect absorber with that gap, a film's efficiency would be 1.6%. With so indirect a gap a real film also absorbs with a phonon's help, as silicon does, and could be far more efficient.", "The order of its spins splits polarisations that the given structure makes alike, so the spread of the onsets is unsure, and the birefringence may owe something to that order.", "The remaining notes are on the crystal's structure and ground state.", "Without a U, the gap in r²SCAN of a compound with moments on an open d shell can be several times too narrow."]}, "run_times": {"this_property": ["HSE06 single point with band energies (14 atoms, 36 k-points, bands at 7 k-points, spin-polarised): 35 s on 16 vCPUs (AMD EPYC).", "r²SCAN single point with independent-particle optics, 2 runs (14 atoms, 200 k-points, spin-polarised): 22 s (1 k-point for the optics, 51 empty bands) and 4.7 min (73 empty bands) on 16 vCPUs (AMD EPYC).", "Together these used 90 vCPU-minutes."]}}